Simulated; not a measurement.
{"formula": "PdPt3Sb2", "space_group": "C2/m", "property": "relaxed structure and formation energy", "method": {"name": "r²SCAN", "program": "our DFT code", "known_error": "On compounds other than oxides and halides in our tests, it missed measured formation enthalpies by 0.06 eV per atom and volumes by 1.6% on average. Its competing phases and elements may have used any of our builds. Put on one zero, their energies agreed within 0.13 meV per atom in nine of ten, but about one magnetic run in fifty ended in another state."}, "notes": ["A learned potential took the relaxation's first steps, and DFT finished it. No distortion of lower symmetry was looked for, except any that an order of spins or orbitals brings, so the crystal may be unstable against one.", "The values with spin–orbit coupling rest on a further run, with no atom moved. All the others leave it out. In our tests on six compounds, our DFT code and VASP differed by 0.01 eV per atom on average in the coupling's effect on the formation energy.", "The hull is built from a list of measured and predicted phases of these elements, in the same method. Most of those were relaxed by a learned potential and then loosely by DFT, which in a few left the potential's cell as it was.", "In our tests the cohesive energies of 22 transition metals missed by 0.4 eV per atom on average, and a compound carries its elements' errors in proportion.", "The states at the Fermi level are averaged over about 0.1 eV.", "A label such as Pt1 counts that element's sites, in the structure's order.", "The formation energy is relative to fcc Pd (ferromagnetic in r²SCAN, unlike the real metal; the moments lower that metal by about 10 meV per Pd atom), fcc Pt and rhombohedral Sb.", "Our list of phases has no other structure of this formula, so none was compared."], "values": {"formation_energy_eV_per_atom": -0.28, "energy_above_hull_meV_per_atom": 94, "cohesive_energy_eV_per_atom": 4.65, "band_gap_eV": 0.0, "states_at_fermi_level_per_eV_per_atom": 0.34, "unenhanced_sommerfeld_coefficient_mJ_per_K2_per_mol_of_atoms": 0.79, "density_g_per_cm3": 14.23, "volume_Å3_per_atom": 18.19, "magnetic_order": "none", "formation_energy_with_spin_orbit_eV_per_atom": -0.237, "band_gap_with_spin_orbit_eV": 0.0, "states_at_fermi_level_with_spin_orbit_per_eV_per_atom": 0.34, "dimensions_of_bonding": 3, "is_polar": false, "nearest_neighbours_Å": {"Pt–Sb": 2.63, "Pd–Sb": 2.71}, "neighbours": {"Pd": "4 Sb (2 at 2.71 and 2 at 2.92 Å) and 7 Pt at 2.81 to 3.38 Å", "Pt1": "3 Sb (2 at 2.63 and 1 at 2.70 Å), 5 Pt (1 at 2.74, 2 at 2.93 and 2 at 2.95 Å) and 2 Pd at 3.29 and 3.38 Å", "Pt2": "4 Sb (2 at 2.69, 1 at 2.76 and 1 at 2.80 Å), 3 Pd (2 at 2.81 and 1 at 3.14 Å) and 5 Pt (2 at 2.93, 1 at 2.97 and 2 at 3.32 Å)", "Pt3": "5 Sb at 2.70 to 2.90 Å, 2 Pd at 2.83 Å and 3 Pt (2 at 2.95 and 1 at 2.97 Å)", "Sb1": "7 Pt at 2.69 to 2.90 Å and 2 Pd at 2.92 Å", "Sb2": "5 Pt at 2.63 to 2.79 Å and 2 Pd at 2.71 Å"}, "shortest_distances_of_other_pairs_Å": {"Sb–Sb": 3.33}, "lowest_mixture_of_other_formulas": [{"formula": "Pt3Sb2", "space_group": "R32", "share_of_atoms": 0.443, "formation_energy_eV_per_atom": -0.387, "structure_is_from": "our own calculations"}, {"formula": "Pt5Sb2", "space_group": "Cmcm", "share_of_atoms": 0.328, "formation_energy_eV_per_atom": -0.302, "structure_is_by_analogy": true}, {"formula": "Pd8Sb3", "space_group": "R-3c", "share_of_atoms": 0.229, "formation_energy_eV_per_atom": -0.45, "structure_is_from": "the Materials Project"}], "energy_above_that_mixture_meV_per_atom": 94}, "structure": {"cell": {"a": 15.998, "b": 4.079, "c": 6.751, "beta": 97.62}, "sites": [["Pd", "4i", 0.1432, 0, 0.246], ["Pt", "4i", 0.0595, 0, 0.6653], ["Pt", "4i", 0.3289, 0, 0.4663], ["Pt", "4i", 0.3675, 0, 0.0478], ["Sb", "4i", 0.2279, 0, 0.7756], ["Sb", "4i", 0.468, 0, 0.7554]], "relaxed_in": "r²SCAN", "before_relaxation": {"source": "a calculated one from the Alexandria database", "space_group": "C2/m", "cell": {"a": 16.189, "b": 4.089, "c": 6.778, "beta": 96.96}, "sites": [["Pd", "4i", 0.1461, 0, 0.2394], ["Pt", "4i", 0.0607, 0, 0.6609], ["Pt", "4i", 0.3244, 0, 0.4688], ["Pt", "4i", 0.3705, 0, 0.0543], ["Sb", "4i", 0.2271, 0, 0.7839], ["Sb", "4i", 0.4661, 0, 0.7476]]}}, "notes_on_the_results": {"notes": ["No lower state came from starting with parallel spins."]}, "run_times": {"relaxation_and_ground_state": ["The learned potential PET-MAD, first guess at the structure, which DFT may not use (12 atoms): 21 s on 4 vCPUs (Intel Xeon).", "Our DFT code, r²SCAN single point, 2 runs (12 atoms): 13 s (162 k-points, light settings) and 22 s (48 k-points, spin-polarised) on 4 vCPUs (Intel Xeon).", "Our DFT code, r²SCAN single point, 3 runs (12 atoms): from 9 s (162 k-points, spin-polarised, light settings) to 14 s (450 k-points) on 16 vCPUs (Intel Xeon), summing to 34 s.", "Our DFT code, r²SCAN relaxation, 2 runs (12 atoms): 17 s (200 k-points, 6 steps) and 28 s (450 k-points, 4 steps) on 16 vCPUs (Intel Xeon).", "Our DFT code, r²SCAN single point with band energies (12 atoms, 200 k-points, bands at 315 k-points): 28 s on 16 vCPUs (Intel Xeon).", "Our DFT code, r²SCAN single point with density of states (12 atoms, 135 k-points, 1,080-point k-mesh for the density of states): 14 s on 16 vCPUs (Intel Xeon).", "Our DFT code, r²SCAN+SOC single point with density of states (12 atoms, 135 k-points, 1,080-point k-mesh for the density of states): 1.7 min on 16 vCPUs (Intel Xeon).", "Together these used 63 vCPU-minutes."]}}